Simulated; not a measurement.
{"formula": "La4Se3", "space_group": "R-3m", "property": "band gap", "method": {"name": "HSE06, without phonons or spin–orbit coupling", "program": "dft", "known_error": "In our tests HSE06 left no gap in two magnets that are measured to have one of about 1 eV or more."}, "notes": ["The calculation keeps the crystal's symmetry, so it could miss a gap that needs orbitals or charges to order, or atoms to pair."], "caution": "The crystal's structure or ground state is in some doubt; see the notes after the results.", "structure": {"cell": {"a": 4.222, "c": 42.108}, "sites": [["La", "6c", 0, 0, 0.1278], ["La", "6c", 0, 0, 0.3769], ["Se", "3a", 0, 0, 0], ["Se", "6c", 0, 0, 0.2479]], "relaxed_in": "r²SCAN+rVV10", "starting_structure": "a calculated one from the Alexandria database"}, "values": {"band_gap_eV": 0.0}, "ground_state": {"method": "r²SCAN+rVV10", "program": "dft", "energy_above_hull_meV_per_atom": 74, "band_gap_eV": 0.0, "magnetic_order": "antiferromagnetic"}, "notes_on_the_results": {"notes": ["The remaining notes are on the crystal's structure and ground state.", "Only some starts reach its moments, and DFT often gives such a metal moments that the real one lacks, so this one's may not be real."]}, "run_times": {"this_property": ["HSE06 single point with band energies (7 atoms, 100 k-points, bands at 7 k-points, spin-polarised): 86 s on 16 vCPUs (AMD EPYC)."]}}